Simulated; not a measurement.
{"formula": "AlSbI6", "space_group": "C2/m", "property": "relaxed structure and formation energy", "method": {"name": "r²SCAN+rVV10", "program": "our DFT code", "known_error": "On crystals of molecules or chains in our tests, it missed measured formation enthalpies by 0.07 eV per atom and volumes by 3% on average. Its competing phases and elements may have used any of our builds. Put on one zero, their energies agreed within 0.13 meV per atom in nine of ten, but about one magnetic run in fifty ended in another state."}, "notes": ["The values with spin–orbit coupling rest on a further run, with no atom moved. All the others leave it out. In our tests on six compounds, our DFT code and VASP differed by 0.01 eV per atom on average in the coupling's effect on the formation energy.", "The hull is built from a list of measured and predicted phases of these elements, in the same method. Most of those were relaxed by a learned potential and then loosely by DFT, which in a few left the potential's cell as it was.", "The cohesive energy is relative to free atoms, and not to free molecules.", "A label such as I1 counts that element's sites, in the structure's order.", "The formation energy is relative to fcc Al, rhombohedral Sb and solid I₂.", "Our list of phases has no other structure of this formula, so none was compared.", "In a crystal of molecules, the gap in r²SCAN+rVV10 was typically 35 to 45% narrower than by G₀W₀ in our tests.", "With spin–orbit coupling a gap in r²SCAN+rVV10 is usually too narrow, so it needn't be nearer the real one than the gap without."], "values": {"formation_energy_eV_per_atom": -0.546, "energy_above_hull_meV_per_atom": 5, "cohesive_energy_eV_per_atom": 2.45, "band_gap_eV": 2.22, "gap_is_direct": true, "least_direct_gap_eV": 2.22, "density_g_per_cm3": 4.48, "volume_Å3_per_atom": 42.19, "magnetic_order": "none", "formation_energy_with_spin_orbit_eV_per_atom": -0.531, "band_gap_with_spin_orbit_eV": 1.99, "least_direct_gap_with_spin_orbit_eV": 2.06, "dimensions_of_bonding": 0, "is_polar": false, "nearest_neighbours_Å": {"Al–I": 2.48, "Sb–I": 2.74}, "neighbours": {"Al": "4 I (1 at 2.48, 1 at 2.58 and 2 at 2.60 Å) [AlI₄ tetrahedron]", "Sb": "6 I (2 at 2.74, 2 at 3.13 and 2 at 3.53 Å, the nearest two 100° apart)", "I1": "1 Al at 2.58 Å and 2 Sb at 3.53 Å", "I2": "1 Al at 2.48 Å", "I3": "1 Sb at 2.74 Å", "I4": "1 Al at 2.60 Å and 1 Sb at 3.13 Å (Al–I–Sb 91°)"}, "lowest_mixture_of_other_formulas": [{"formula": "AlI3", "space_group": "P2_1/c", "share_of_atoms": 0.5, "formation_energy_eV_per_atom": -0.735, "structure_is_from": "the Materials Project"}, {"formula": "SbI3", "space_group": "R-3", "share_of_atoms": 0.5, "formation_energy_eV_per_atom": -0.367, "structure_is_from": "the Materials Project"}], "energy_above_that_mixture_meV_per_atom": 5}, "measured": ["Measured at an unlisted temperature: a = 15.748 Å, b = 13.183 Å, c = 7.289 Å and β = 114.48° (Zeitschrift für Naturforschung B 38, 1539, 1983; COD 7222720). The relaxed volume is 1.9% smaller. In the measured cell, the relaxed fractional coordinates put every atom within 0.10 Å of its measured place.", "Measured on Al2Sb2I12 (monoclinic): density 4.39 g/cm³ (calculated from X-ray cell).", "Measured: volume 43.04 Å³/atom (diffraction)."], "structure": {"cell": {"a": 15.704, "b": 13.087, "c": 7.286, "beta": 115.61}, "sites": [["Al", "4i", 0.2034, 0, 0.369], ["Sb", "4g", 0, 0.199, 0], ["I", "4i", 0.1473, 0, 0.9805], ["I", "4i", 0.378, 0, 0.5551], ["I", "8j", 0.1165, 0.3339, 0.9314], ["I", "8j", 0.1307, 0.1593, 0.4605]], "relaxed_in": "r²SCAN+rVV10", "before_relaxation": {"source": "a measured one from the Crystallography Open Database", "space_group": "C2/m", "cell": {"a": 15.748, "b": 13.183, "c": 7.289, "beta": 114.48}, "sites": [["Al", "4i", 0.2032, 0, 0.3631], ["Sb", "4g", 0, 0.1976, 0], ["I", "4i", 0.1535, 0, 0.9833], ["I", "4i", 0.3744, 0, 0.5516], ["I", "8j", 0.1124, 0.3311, 0.9249], ["I", "8j", 0.1297, 0.157, 0.4524]]}}, "notes_on_the_results": {"notes": ["DFT reaches this structure both by itself and after a learned potential has taken the relaxation's first steps. No distortion of lower symmetry was looked for, except any that an order of spins or orbitals brings, so the crystal may be unstable against one.", "Through its 4 I, Al shares edges with 2 Sb. Through its 6 I, Sb shares edges with 2 Al and 1 Sb.", "The strongest bonds, judged by their lengths, form separate Al₂Sb₂I₁₂ groups, and the shortest contact between those is I–I at 4.10 Å.", "No moments survive from a start with parallel spins.", "The band gap is direct, at the zone-boundary point k = (1, 0, −0.5). The valence bands are as high at the zone-boundary point k = (0.5, 0.5, 0), to within 0.01 eV. Here k is in the reciprocal axes of the conventional cell."]}, "run_times": {"relaxation_and_ground_state": ["Our DFT code, r²SCAN+rVV10 single point, 2 runs (16 atoms, 18 k-points, spin-polarised): 12 to 13 s each on 16 vCPUs (AMD EPYC).", "Our DFT code, r²SCAN+rVV10 single point (16 atoms, 12 k-points): 14 s on 4 vCPUs (AMD EPYC).", "Our DFT code, r²SCAN+rVV10 relaxation, 4 runs (16 atoms): from 15 s (12 k-points, 7 steps) to 23 s (18 k-points, 9 steps) on 16 vCPUs (AMD EPYC), summing to 69 s.", "Our DFT code, r²SCAN+rVV10 single point with band energies, 3 runs (16 atoms, 18 k-points): from 10 s (bands at 10 k-points) to 23 s (bands at 62 k-points) on 16 vCPUs (AMD EPYC), summing to 52 s.", "Our DFT code, r²SCAN+rVV10+SOC single point with band energies, 2 runs (16 atoms, 12 k-points): 20 s (with a search for the band edges over many further k-points) and 22 s (bands at 12 k-points) on 16 vCPUs (AMD EPYC).", "Together these used 51 vCPU-minutes."]}}